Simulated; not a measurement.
{"formula": "LiZn2Mn3O8", "space_group": "C2/m", "property": "relaxed structure and formation energy", "method": {"name": "r²SCAN+U (U = 1.7 eV on Mn)", "program": "dft", "known_error": "On oxides and halides with a U in our tests, it missed measured formation enthalpies by 0.03 eV per atom and volumes by 1% on average. Its competing phases and elements may have used any of our builds. Put on one zero, their energies agreed within 0.13 meV per atom in nine of ten, but about one magnetic run in fifty ended in another state."}, "notes": ["A learned potential took the relaxation's first steps, and DFT finished it. No distortion of lower symmetry was looked for, except any that an order of spins or orbitals brings, so the crystal may be unstable against one.", "The hull is built from a list of measured and predicted phases of these elements, in the same method. Most of those were relaxed by a learned potential and then loosely by DFT, which in a few left the potential's cell as it was.", "The energies of the metals with a U, and of O₂, F₂ and Cl₂, each have a shift that is fitted to measured formation enthalpies.", "A label such as Mn1 counts that element's sites, in the structure's order.", "The formation energy is relative to bcc Li, hcp Zn, Mn's fitted energy and O₂'s fitted energy.", "Our list of phases has no other structure of this formula, so none was compared.", "In our tests on oxides, the gap in r²SCAN with a U missed measured ones by 0.5 eV on average, and was about as often too wide as too narrow.", "r²SCAN+U can choose the wrong magnetic order, or give one to a crystal that really has none."], "caution": "Some of these results are doubtful; see the notes after them.", "structure": {"cell": {"a": 10.18, "b": 5.762, "c": 5.682, "beta": 122.61}, "sites": [["Li", "2a", 0, 0, 0], ["Zn", "4i", 0.3942, 0, 0.6302], ["Mn", "2c", 0, 0, 0.5], ["Mn", "4e", 0.25, 0.25, 0], ["O", "4i", 0.2457, 0, 0.2197], ["O", "4i", 0.2602, 0, 0.786], ["O", "8j", 0.0296, 0.2308, 0.7662]], "relaxed_in": "r²SCAN+U (U = 1.7 eV on Mn)", "before_relaxation": {"source": "a guess, made by putting other elements into another crystal's structure, and relaxing or resizing it with learned potentials", "space_group": "C2/m", "cell": {"a": 10.182, "b": 5.744, "c": 5.694, "beta": 123}, "sites": [["Li", "2a", 0, 0, 0], ["Zn", "4i", 0.3925, 0, 0.6302], ["Mn", "2c", 0, 0, 0.5], ["Mn", "4e", 0.25, 0.25, 0], ["O", "4i", 0.246, 0, 0.219], ["O", "4i", 0.2607, 0, 0.7874], ["O", "8j", 0.0294, 0.2304, 0.7654]]}}, "values": {"formation_energy_eV_per_atom": -1.953, "energy_above_hull_meV_per_atom": 6, "band_gap_eV": 0.62, "gap_is_direct": false, "least_direct_gap_eV": 1.11, "density_g_per_cm3": 5.09, "volume_Å3_per_atom": 10.03, "magnetic_order": "ferromagnetic", "kind_of_order_is_decided_in_this_method": false, "net_moment_μB_per_formula_unit": 10.0, "dimensions_of_bonding": 3, "is_polar": false, "nearest_neighbours_Å": {"Mn–O": 1.9, "Zn–O": 1.94, "Li–O": 2.01}, "neighbours": {"Li": "6 O (4 at 2.01 and 2 at 2.11 Å) [LiO₆ octahedron, angles 81 to 99°]", "Zn": "4 O (2 at 1.94, 1 at 1.98 and 1 at 1.99 Å) [ZnO₄ tetrahedron, angles 105 to 113°]", "Mn1": "6 O (4 at 1.91 and 2 at 2.24 Å) [MnO₆ octahedron, uneven bonds, angles 79 to 101°]", "Mn2": "6 O (2 at 1.90 and 4 at 1.92 Å) [MnO₆ octahedron, angles 83 to 97°]", "O1 and O3": "2 Mn at 1.90 to 1.92 Å, 1 Zn at 1.94 to 1.98 Å and 1 Li at 2.01 to 2.11 Å", "O2": "3 Mn (2 at 1.92 and 1 at 2.24 Å) and 1 Zn at 1.99 Å"}, "shortest_distances_of_other_pairs_Å": {"Li–Mn": 2.84, "Mn–Mn": 2.88, "Zn–Zn": 3.2, "Zn–Mn": 3.3, "Li–Zn": 3.38}, "lowest_mixture_of_other_formulas": [{"formula": "Li2ZnMn3O8", "space_group": "P2_13", "share_of_atoms": 0.5, "formation_energy_eV_per_atom": -2.029, "structure_is_from": "the Materials Project"}, {"formula": "Zn2MnO4", "space_group": "P4_322", "share_of_atoms": 0.25, "formation_energy_eV_per_atom": -1.81, "structure_is_by_analogy": true}, {"formula": "ZnMn2O4", "space_group": "I4_1/amd", "share_of_atoms": 0.25, "formation_energy_eV_per_atom": -1.969, "structure_is_from": "the Materials Project"}], "energy_above_that_mixture_meV_per_atom": 6}, "notes_on_the_results": {"notes": ["Through its 6 O, Li shares edges with 6 Mn, and corners with 6 Zn. Through its 4 O, Zn shares corners with 3 Li and 9 Mn. Through its 6 O, each Mn shares edges with 2 Li and 4 Mn, and corners with 6 Zn.", "The relaxed crystal is itself among the listed phases, one built by analogy with a form of LiZn₂V₃O₈.", "The magnetic order is undecided, since the lowest states are too close to rank with confidence.", "The gap depends on the order: in r²SCAN+U and on the same k-points, another state, with opposed spins and no net moment, has a gap that is 0.54 eV wider.", "Occupations of the d shells' natural orbitals, out of 1 for each spin, with U = 1.7 eV on Mn: Mn1, majority 1.00, 0.99 × 2, 0.98, 0.47 and minority 0.26, 0.15, 0.10, 0.06 × 2; Mn2, majority 0.99 × 3, 0.51, 0.48 and minority 0.32 × 2, 0.14, 0.11, 0.10.", "The electrons with a U may settle in several states, and this is the lowest that a search found in this cell.", "The band gap is indirect, from Γ to the zone-boundary point k = (1, 0, 0). Both edges of the gap belong to the majority spin. The least direct gap within one spin lies at a point near k = (0.53, 0.39, −0.46). Here k is in the reciprocal axes of the conventional cell."]}, "run_times": {"relaxation_and_ground_state": ["The learned potential PET-OMat, first guess at the structure, which DFT may not use (14 atoms): 8 s on 4 vCPUs (Intel Xeon).", "r²SCAN+U single point, 9 runs (14 atoms, spin-polarised): from 5 s (48 k-points, light settings) to 18 s (96 k-points, light settings) on 4 vCPUs, summing to 1.7 min.", "r²SCAN+U single point, 12 runs (spin-polarised): from 8 s (28 atoms, 60 k-points, light settings) to 37 s (28 atoms, 160 k-points) on 16 vCPUs, summing to 3.0 min.", "r²SCAN+U search for the lowest filling of the orbitals, 2 runs (14 atoms, 16 k-points, spin-polarised, light settings): 6 to 12 s each on 4 vCPUs.", "r²SCAN+U relaxation (14 atoms, 5×5×5 k-mesh, spin-polarised, 7 steps): 27 s on 16 vCPUs (Intel Xeon).", "r²SCAN+U single point with band energies, 3 runs (14 atoms, 320 k-points, spin-polarised): from 14 s (bands at 33 k-points) to 27 s (bands at 246 k-points) on 16 vCPUs (Intel Xeon), summing to 64 s.", "Together these used 81 vCPU-minutes."]}}